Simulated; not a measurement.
{"formula": "Sr3Cr2O8", "space_group": "R-3m", "property": "surface energy and work function", "of": {"face": "(1 0 -1 1)", "terminations": ["Sr, with O at 0.16 Å beneath it as cut", "Sr, with Sr at 0.95 Å and O at 1.10 Å beneath it as cut"]}, "method": {"name": "r²SCAN on a slab", "program": "dft", "known_error": "In our r²SCAN tests on four faces of Fe and Ni, work functions were 0.25 to 1.0 eV too low, and Fe's mean surface energy matched measurement; other magnets' are untested."}, "notes": ["The slab was started in the crystal's magnetic order, and no other was tried at the face.", "The surface stress is rough: in our test on one face of a metal, it went from 0.8 to 1.9 N/m with the mesh and the thickness.", "The moments are sizes, for each element's outermost atoms, however deep those lie. Each is within a sphere whose radius is about 0.4 of its atom's shortest bond, so a change in that bond at the face changes the value by that alone.", "The cut breaks 23.5 Sr–O (2.61 to 2.80 Å) bonds per nm², besides 7.8 Sr–O (3.18 to 3.24 Å) contacts, for the two new faces together.", "The slab's two sides differ, so its energy and stress are their means, and any pair of numbers is in the order of the terminations.", "The slab's atoms weren't shaken in DFT, so any distortion that orders the orbitals at the face may have been missed. In our tests with a U on six faces whose ions have a choice of orbitals, shaking lowered two surface energies, by 12 and 23%.", "The slab is bare and stoichiometric. A learned potential (PET-OMat) chose its cut and starting positions, from which r²SCAN relaxed it, with its middle held. A reconstruction may have been missed, and no other thickness was tried.", "The remaining notes are on the crystal's structure and ground state.", "Without a U, r²SCAN can turn an insulating oxide or halide with moments into a metal.", "r²SCAN can give a metal moments that are too large, or that the real one lacks, and can choose the wrong order."], "caution": "Some of these results are doubtful; see the notes after them.", "values": {"mean_surface_energy_J_per_m2": 0.7, "work_function_eV": [3.35, 1.54], "mean_tensile_surface_stress_averaged_over_directions_N_per_m": 0.1, "outer_atoms_move_out_from_slab_middle_A": [{"Sr": -0.24}, {"Sr": -0.56}], "moment_within_spheres_of_topmost_atoms_μB": [{"Cr": 0.1}, {"Cr": 1.09}], "their_moment_within_spheres_in_the_crystal_μB": [{"Cr": 0.75}, {"Cr": 0.75}]}, "structure": {"cell": {"a": 5.558, "c": 20.175}, "sites": [["Sr", "3a", 0, 0, 0], ["Sr", "6c", 0, 0, 0.2032], ["Cr", "6c", 0, 0, 0.406], ["O", "6c", 0, 0, 0.323], ["O", "18h", 0.1675, 0.8325, 0.1016]], "relaxed_in": "r²SCAN", "starting_structure": "a measured one from the Crystallography Open Database", "slab": {"atoms": 39, "thickness_A": 14.1, "surface_cell": {"a": 5.54, "b": 7.44, "gamma": 111.8}}}, "ground_state": {"method": "r²SCAN", "program": "dft", "energy_above_hull_meV_per_atom": 0, "magnetic_order": "ferromagnetic", "kind_of_order_is_decided_in_this_method": false}, "notes_on_the_results": {"notes": ["In r²SCAN+U (U = 1 eV on Cr) the crystal has a gap of 0.50 eV. Here it's relaxed and cut without the U, which our slabs keep only for closed shells, or for magnets with a clear gap. The slab's d or f electrons may still have settled in other orbitals than the crystal's, which isn't checked directly.", "Another cut of this face, which the learned potential puts about as low or lower, wasn't calculated to the end or failed a check.", "The remaining notes are on the crystal's structure and ground state.", "The magnetic order is undecided, since the lowest states are too close to rank with confidence.", "A distortion to a lower symmetry strains the crystal by up to 0.4% and shifts atoms by up to 0.05 Å, which is averaged out in the structure that is given."]}, "run_times": {"this_property": ["The learned potential PET-OMat, first guess at the structure, which DFT may not use (13 atoms): 12 s on 4 vCPUs (Intel Xeon).", "The learned potential PET-OMat, screening and relaxations of candidate slabs, 3 runs (at most 96 atoms): from 3.6 min (1 face) to 13 min (14 faces) on 16 vCPUs (AMD EPYC), summing to 20 min.", "r²SCAN relaxation in a fixed cell, 4 runs (spin-polarised, cell with vacuum): from 58 s (26 atoms, 49 k-points, 7 steps) to 7.9 min (78 atoms, 20 k-points, 11 steps) on 16 vCPUs (AMD EPYC), summing to 16 min.", "r²SCAN single point, 8 runs (spin-polarised): from 45 s (13 atoms, 10×10×10 k-mesh) to 5.1 min (39 atoms, 100 k-points, cell with vacuum) on 16 vCPUs (AMD EPYC), summing to 21 min.", "Together these used 15 vCPU-hours.", "These runs were for 4 cuts of its faces together."]}}